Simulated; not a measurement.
{"formula": "SrPtWO6", "space_group": "P312", "property": "relaxed structure and formation energy", "method": {"name": "r²SCAN", "program": "dft", "known_error": "On oxides and halides in our tests, it missed measured formation enthalpies by 0.07 eV per atom and volumes by 1% on average. Its competing phases and elements may have used any of our builds. Put on one zero, their energies agreed within 0.13 meV per atom in nine of ten, but about one magnetic run in fifty ended in another state."}, "notes": ["A learned potential took the relaxation's first steps, and DFT finished it. No distortion of lower symmetry was looked for, except any that an order of spins or orbitals brings, so the crystal may be unstable against one.", "The values with spin–orbit coupling rest on a further run, with no atom moved. All the others leave it out.", "The hull is built from a list of measured and predicted phases of these elements, in the same method. Most of those were relaxed by a learned potential and then loosely by DFT, which in a few left the potential's cell as it was.", "In our tests the cohesive energies of 22 transition metals missed by 0.4 eV per atom on average, and a compound carries its elements' errors in proportion.", "The formation energy is relative to fcc Sr (ferromagnetic in r²SCAN, unlike the real metal; the moments lower that metal by about 8 meV per Sr atom), fcc Pt, bcc W and O₂ molecules.", "Our list of phases has no other structure of this formula, so none was compared.", "In our tests on compounds of Rh, Ir, Pd, Pt or Au with oxygen or a halogen, the gap in r²SCAN was typically 30 to 50% narrower than HSE06's, which may itself be too wide.", "With spin–orbit coupling a gap in r²SCAN is usually too narrow, so it needn't be nearer the real one than the gap without."], "values": {"formation_energy_eV_per_atom": -2.02, "energy_above_hull_meV_per_atom": 115, "cohesive_energy_eV_per_atom": 5.63, "band_gap_eV": 2.22, "gap_is_direct": false, "least_direct_gap_eV": 2.28, "density_g_per_cm3": 7.34, "volume_Å3_per_atom": 14.14, "magnetic_order": "none", "formation_energy_with_spin_orbit_eV_per_atom": -2.026, "band_gap_with_spin_orbit_eV": 1.96, "least_direct_gap_with_spin_orbit_eV": 1.96, "dimensions_of_bonding": 3, "is_polar": false, "nearest_neighbours_Å": {"W–O": 1.93, "Pt–O": 2.02, "Sr–O": 2.53}, "neighbours": {"Sr": "6 O at 2.53 Å [SrO₆ octahedron, angles 85 to 97°]", "Pt": "6 O at 2.02 Å [PtO₆ octahedron, angles 77 to 95°]", "W": "6 O at 1.93 Å [WO₆ octahedron, angles 82 to 95°]", "O": "1 W at 1.93 Å, 1 Pt at 2.02 Å (W–O–Pt 101°) and 1 Sr at 2.53 Å"}, "shortest_distances_of_other_pairs_Å": {"Pt–W": 3.03}, "lowest_mixture_of_other_formulas": [{"formula": "SrWO4", "space_group": "I4_1/a", "share_of_atoms": 0.667, "formation_energy_eV_per_atom": -2.89, "structure_is_from": "the Materials Project"}, {"formula": "PtO2", "space_group": "Pnnm", "share_of_atoms": 0.333, "formation_energy_eV_per_atom": -0.625, "structure_is_from": "the Materials Project"}], "energy_above_that_mixture_meV_per_atom": 115}, "structure": {"cell": {"a": 5.254, "c": 5.322}, "sites": [["Sr", "1a", 0, 0, 0], ["Pt", "1d", "1/3", "2/3", 0.5], ["W", "1f", "2/3", "1/3", 0.5], ["O", "6l", 0.3813, 0.0127, 0.2984]], "relaxed_in": "r²SCAN", "before_relaxation": {"source": "a calculated one from the Alexandria database", "space_group": "P312", "cell": {"a": 5.321, "c": 5.411}, "sites": [["Sr", "1a", 0, 0, 0], ["Pt", "1d", "1/3", "2/3", 0.5], ["W", "1f", "2/3", "1/3", 0.5], ["O", "6l", 0.379, 0.0123, 0.2974]]}}, "notes_on_the_results": {"notes": ["Through its 6 O, Sr shares corners with 6 Pt and 6 W. Through its 6 O, Pt shares edges with 3 W, and corners with 6 Sr. Through its 6 O, W shares edges with 3 Pt, and corners with 6 Sr.", "No moments survive from a start with parallel spins.", "The band gap is indirect, from a point near k = (0.66, −0.33, 0.03) to a point near k = (0.66, −0.33, 0.43). The least direct gap lies at a point near k = (0.66, −0.33, 0.07). Here k is in the reciprocal axes of the conventional cell."]}, "run_times": {"relaxation_and_ground_state": ["The learned potential PET-MAD, first guess at the structure, which DFT may not use (9 atoms): 13 s on 4 vCPUs (Intel Xeon).", "r²SCAN single point, 3 runs (9 atoms): from 7 s (4×4×4 k-mesh) to 11 s (7×7×7 k-mesh) on 4 vCPUs (AMD EPYC), summing to 29 s.", "r²SCAN relaxation (9 atoms, 81 k-points, 6 steps): 11 s on 4 vCPUs (AMD EPYC).", "r²SCAN single point with band energies, 3 runs (9 atoms, 81 k-points): from 10 s (bands at 36 k-points) to 14 s (bands at 63 k-points) on 4 vCPUs (AMD EPYC), summing to 37 s.", "r²SCAN+SOC single point with band energies (9 atoms, 4×4×4 k-mesh, bands at 12 k-points): 17 s on 4 vCPUs (AMD EPYC).", "r²SCAN+SOC single point with band energies (9 atoms, 4×4×4 k-mesh, with a search for the band edges over many further k-points): 8 s on 16 vCPUs (AMD EPYC).", "Together these used 9.3 vCPU-minutes."]}}